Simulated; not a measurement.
{"formula": "CaScMg4", "space_group": "C2/m", "property": "electric field gradients and quadrupole couplings", "method": {"name": "r²SCAN", "program": "dft", "known_error": "In our tests on 74 crystals, 83 quadrupole couplings of various elements lay typically 10% from the measured ones, and within 25% four times in five, though small ones can be far off."}, "notes": ["The gradients are for atoms at rest. Vzz is the tensor's principal value of largest size. A coupling is the size of eQVzz/h, for the isotope's tabulated quadrupole moment Q (Stone, IAEA, INDC(NDS)-0833, 2021). A site's number counts its element's sites in the structure's order."], "caution": "Some of these results are doubtful; see the notes after them.", "structure": {"cell": {"a": 13.019, "b": 3.427, "c": 7.112, "beta": 106}, "sites": [["Ca", "2a", 0, 0, 0], ["Sc", "2c", 0, 0, 0.5], ["Mg", "4i", 0.3179, 0, 0.1797], ["Mg", "4i", 0.3297, 0, 0.6422]], "relaxed_in": "r²SCAN", "starting_structure": "a calculated one from the Alexandria database"}, "values": {"sites": {"Ca": {"Vzz_1e21_V_per_m2": 2.06, "asymmetry": 0.32, "isotope": "43Ca", "quadrupole_coupling_size_MHz": 2.03, "highest_NQR_line_MHz": 0.43}, "Sc": {"Vzz_1e21_V_per_m2": 1.48, "asymmetry": 0.47, "Vzz_axis": "at 70° to its shortest bond (to Mg)", "isotope": "45Sc", "quadrupole_coupling_size_MHz": 7.86, "highest_NQR_line_MHz": 1.65}, "Mg1": {"Vzz_1e21_V_per_m2": -0.37, "asymmetry": 0.12, "isotope": "25Mg", "quadrupole_coupling_size_MHz": 1.77, "highest_NQR_line_MHz": 0.53}, "Mg2": {"Vzz_1e21_V_per_m2": 0.44, "asymmetry": 0.2, "isotope": "25Mg", "quadrupole_coupling_size_MHz": 2.11, "highest_NQR_line_MHz": 0.628}}}, "ground_state": {"method": "r²SCAN", "program": "dft", "energy_above_hull_meV_per_atom": 67, "magnetic_order": "none"}, "notes_on_the_results": {"notes": ["At Ca, Mg1 and Mg2, a coarser mesh of k-points may change the gradient by up to a quarter, or by 0.04 × 10²¹ V/m² where it is small."]}, "run_times": {"this_property": ["r²SCAN single point with electric field gradients, 2 runs (6 atoms): 16 s (1,323 k-points) and 33 s (2,700 k-points) on 16 vCPUs (Intel Xeon)."]}}